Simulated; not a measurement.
{"formula": "C8H22MnSi2", "space_group": "P-1", "property": "relaxed structure and formation energy", "method": {"name": "r²SCAN+rVV10", "program": "dft", "known_error": "On molecular and organic crystals with hydrogen in our tests, none with a Hubbard U, it put 14 formation energies 0.1 eV per atom below their measured enthalpies, and made volumes 5% too small, on average. Its competing phases and elements may have used any of our builds. Put on one zero, their energies agreed within 0.13 meV per atom in nine of ten, but about one magnetic run in fifty ended in another state."}, "notes": ["The hull is built from a list of measured and predicted phases of these elements, in the same method. Most of those were relaxed by a learned potential and then loosely by DFT, which in a few left the potential's cell as it was.", "In our tests the cohesive energies of 22 transition metals missed by 0.4 eV per atom on average, and a compound carries its elements' errors in proportion.", "The formation energy leaves out zero-point energy, which matters with so much hydrogen.", "An organic compound can lie far above the hull and still keep, since its bonds change only over high barriers.", "The groups are judged by their atoms' distances, and leave out bonds to metals.", "A label such as Si1 counts that element's sites, in the structure's order.", "Our list of phases has no other structure of this formula, so none was compared.", "Without a U, the gap in r²SCAN+rVV10 of a compound with moments on an open d shell can be several times too narrow.", "r²SCAN+rVV10 can choose the wrong magnetic order, or give one to a crystal that really has none."], "values": {"formation_energy_eV_per_atom": -0.176, "energy_above_hull_meV_per_atom": 85, "cohesive_energy_eV_per_atom": 4.0, "band_gap_eV": 3.21, "gap_is_direct": false, "least_direct_gap_eV": 3.22, "density_g_per_cm3": 1.33, "volume_Å3_per_atom": 8.7, "magnetic_order": "antiferromagnetic", "kind_of_order_is_decided_in_this_method": true, "net_moment_μB_per_formula_unit": 0.0, "covalent_groups_of_non_metals_per_formula_unit": {"C4H11Si": 2}, "dimensions_of_bonding": 1, "is_polar": false, "nearest_neighbours_Å": {"C–H": 1.09, "Si–C": 1.87, "Mn–C": 2.16}, "neighbours": {"Mn": "4 C (2 at 2.16, 1 at 2.35 and 1 at 2.36 Å) and 2 Mn at 2.81 Å [MnC₄ tetrahedron, angles 99 to 119°]", "Si1 and Si2": "4 C at 1.87 to 1.89 Å [SiC₄ tetrahedron, angles 106 to 114°]", "C1 and C8": "2 H at 1.10 to 1.11 Å (106° apart), 1 Si at 1.88 to 1.89 Å and 2 Mn at 2.16 to 2.36 Å", "C2, C3, C4, C5, C6 and C7": "3 H at 1.09 Å and 1 Si at 1.87 to 1.88 Å", "H1, H2, H3, H4, H5, H6, H7, H8, H9, H10, H11, H12, H13, H14, H15, H16, H17, H18, H19, H20, H21 and H22": "1 C at 1.09 to 1.11 Å"}, "shortest_distances_of_other_pairs_Å": {"Mn–Si": 3.31}, "lowest_mixture_of_other_formulas": [{"formula": "CH4", "space_group": "I-43m", "share_of_atoms": 0.833, "formation_energy_eV_per_atom": -0.258, "structure_is_from": "the Materials Project"}, {"formula": "SiC", "space_group": "P6_3mc", "share_of_atoms": 0.085, "formation_energy_eV_per_atom": -0.324, "structure_is_from": "the Materials Project"}, {"formula": "Mn5Si3", "space_group": "P6_3/mcm", "share_of_atoms": 0.049, "formation_energy_eV_per_atom": -0.403, "structure_is_from": "the Materials Project"}, {"formula": "C", "share_of_atoms": 0.033}], "energy_above_that_mixture_meV_per_atom": 85}, "structure": {"cell": {"a": 5.555, "b": 10.14, "c": 10.914, "alpha": 106.69, "beta": 101.99, "gamma": 91.19}, "sites": [["Mn", "2i", 0.2487, 0.4788, 0.4992], ["Si", "2i", 0.0421, 0.2132, 0.2344], ["Si", "2i", 0.4356, 0.3197, 0.724], ["C", "2i", 0.0622, 0.6595, 0.6272], ["C", "2i", 0.1911, 0.2965, 0.1327], ["C", "2i", 0.2324, 0.1555, 0.6365], ["C", "2i", 0.231, 0.9032, 0.8784], ["C", "2i", 0.268, 0.101, 0.2984], ["C", "2i", 0.262, 0.442, 0.8302], ["C", "2i", 0.297, 0.7214, 0.1607], ["C", "2i", 0.4508, 0.6048, 0.3946], ["H", "2i", 0.0674, 0.1691, 0.5683], ["H", "2i", 0.0838, 0.3753, 0.1027], ["H", "2i", 0.0833, 0.4574, 0.7745], ["H", "2i", 0.1278, 0.7295, 0.578], ["H", "2i", 0.1712, 0.1156, 0.709], ["H", "2i", 0.1796, 0.97, 0.9655], ["H", "2i", 0.2314, 0.6292, 0.6834], ["H", "2i", 0.1944, 0.05, 0.36], ["H", "2i", 0.2096, 0.2178, 0.0433], ["H", "2i", 0.2277, 0.3992, 0.9068], ["H", "2i", 0.1925, 0.6262, 0.0946], ["H", "2i", 0.1698, 0.7843, 0.2116], ["H", "2i", 0.3069, 0.9694, 0.8299], ["H", "2i", 0.3326, 0.076, 0.5818], ["H", "2i", 0.3077, 0.0205, 0.2159], ["H", "2i", 0.286, 0.54, 0.3272], ["H", "2i", 0.3803, 0.8447, 0.9119], ["H", "2i", 0.3758, 0.344, 0.1855], ["H", "2i", 0.3647, 0.543, 0.879], ["H", "2i", 0.3799, 0.6956, 0.4552], ["H", "2i", 0.3624, 0.7771, 0.1], ["H", "2i", 0.4434, 0.1587, 0.3552]], "relaxed_in": "r²SCAN+rVV10", "before_relaxation": {"source": "a measured one from the Crystallography Open Database", "space_group": "P-1", "cell": {"a": 5.701, "b": 10.525, "c": 11.094, "alpha": 106.65, "beta": 100.1, "gamma": 92.26}, "sites": [["Mn", "2i", 0.2477, 0.4774, 0.4984], ["Si", "2i", 0.0413, 0.2162, 0.2372], ["Si", "2i", 0.4182, 0.3231, 0.7221], ["C", "2i", 0.0599, 0.6566, 0.6287], ["C", "2i", 0.1876, 0.2925, 0.1324], ["C", "2i", 0.2109, 0.1687, 0.6367], ["C", "2i", 0.2205, 0.8991, 0.8699], ["C", "2i", 0.2572, 0.1104, 0.3007], ["C", "2i", 0.2565, 0.4437, 0.8303], ["C", "2i", 0.3313, 0.7251, 0.1708], ["C", "2i", 0.4632, 0.6021, 0.393], ["H", "2i", 0.0741, 0.1903, 0.5816], ["H", "2i", 0.0857, 0.3562, 0.1056], ["H", "2i", 0.1068, 0.4592, 0.7802], ["H", "2i", 0.1397, 0.7028, 0.5786], ["H", "2i", 0.1538, 0.1328, 0.6998], ["H", "2i", 0.1659, 0.9624, 0.9408], ["H", "2i", 0.1771, 0.604, 0.665], ["H", "2i", 0.1838, 0.0681, 0.3549], ["H", "2i", 0.2103, 0.2224, 0.0565], ["H", "2i", 0.2207, 0.4067, 0.8975], ["H", "2i", 0.2287, 0.6451, 0.1167], ["H", "2i", 0.2366, 0.7856, 0.2233], ["H", "2i", 0.2929, 0.948, 0.8205], ["H", "2i", 0.2963, 0.1022, 0.5841], ["H", "2i", 0.2979, 0.0415, 0.229], ["H", "2i", 0.336, 0.5297, 0.3448], ["H", "2i", 0.3393, 0.8473, 0.9043], ["H", "2i", 0.3433, 0.3388, 0.1804], ["H", "2i", 0.3573, 0.5281, 0.8698], ["H", "2i", 0.392, 0.6711, 0.4533], ["H", "2i", 0.3976, 0.77, 0.1163], ["H", "2i", 0.4028, 0.1661, 0.3517]]}}, "measured": ["Measured at 150 K: a = 5.701 Å, b = 10.525 Å, c = 11.094 Å, α = 106.65°, β = 100.10° and γ = 92.26° (Alberola et al., Organometallics, 2009; COD 4068861). The relaxed volume is 8.2% smaller. In the measured cell, the relaxed fractional coordinates put every atom but H within 0.21 Å of its measured place, and every H within 0.39 Å. A measured place of H is often rough, above all where it was found with X-rays, which hardly see H and put it too near the atom that it is bonded to."], "notes_on_the_results": {"notes": ["DFT reaches this structure both by itself and after a learned potential has taken the relaxation's first steps. No distortion of lower symmetry was looked for, except any that an order of spins or orbitals brings, so the crystal may be unstable against one.", "Its volume ends 8% smaller than in the measured structure from which it began. The calculation leaves out thermal and zero-point expansion.", "Through its 4 C, Mn shares edges with 2 Mn, and corners with 4 Si. Through its 4 C, each Si shares corners with 2 Mn.", "The strongest bonds, judged by their lengths, form chains, and the shortest contact between those is H–H at 2.29 Å. Between atoms other than H it is C–C at 3.65 Å.", "The formation energy is relative to antiferromagnetic δ-Mn (lower in r²SCAN+rVV10 than its usual form), diamond Si, graphite and H₂ molecules.", "The band gap is indirect, from the zone-boundary point k = (0, 0.5, −0.5) to the zone-boundary point k = (0, 0, 0.5). The least direct gap lies at Γ. Here k is in the reciprocal axes of the conventional cell."]}, "run_times": {"relaxation_and_ground_state": ["The learned potential PET-OMat, first guess at the structure, which DFT may not use (66 atoms): 31 s on 4 vCPUs (AMD EPYC).", "r²SCAN+rVV10 single point, 20 runs (spin-polarised): from 9 s (66 atoms, 20 k-points, light settings) to 18 s (132 atoms, 8 k-points, light settings) on 16 vCPUs (AMD EPYC), summing to 5.2 min.", "r²SCAN+rVV10 relaxation, 6 runs (66 atoms, spin-polarised): from 16 s (16 k-points, 2 steps) to 72 s (72 k-points, 2 steps) on 16 vCPUs (AMD EPYC), summing to 4.2 min.", "r²SCAN+rVV10 single point with band energies, 2 runs (66 atoms, 72 k-points, spin-polarised): 80 s (bands at 23 k-points) and 2.1 min (bands at 81 k-points) on 16 vCPUs (AMD EPYC).", "Together these used 3.4 vCPU-hours."]}}